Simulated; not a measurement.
{"title": "Diffusion of B through Al₃Sc, as an interstitial", "series": ["B in intermetallic compounds, between the sites", "Light impurities in Al₃Sc, between the sites"], "method": "Plane-wave PAW DFT in VASP 6.6.1, in a neutral periodic cell of the ideal crystal, of fixed size, with no spin–orbit coupling. The supercells have no spin, though PBEsol tested the guest's main structures for a moment. The learned potentials PET-OMat-S 1.0 and PET-MAD-S 1.6 proposed structures and shaped the optimiser's steps, and give none of the values. r²SCAN relaxed them with quicker settings: a coarse 2×2×2 k-mesh, a smearing of 0.2 eV, a cutoff of 400 eV, and softer PAW datasets, some with fewer semicore shells. Those also gave the guest's force constants, by central differences with the host held still. Its final energies are single points at 500 eV, with the recommended or harder datasets, on a 5×5×5 mesh in the coarse mesh's density (Harris's energy), extrapolated from a smearing of 0.1 eV to none. For those each structure was given any symmetry that it had within 0.1 Å, and stretched to those datasets' lattice, which was relaxed at 800 eV. r²SCAN+rVV10, PBEsol and RPBE gave single points at those structures on the coarse mesh, stretched to each one's own lattice (for r²SCAN+rVV10 only to first order, by the pressure), and take r²SCAN's correction for the mesh and its force constants. Each relaxed its own gases and elements.", "search": "Between them the potentials found 8 forms and tried 59 paths. r²SCAN's runs on those that could matter numbered 8 for single points, 1 for relaxations and 1 for searches for saddles. Each new saddle that converged was followed down to its ends. Twenty random cases were searched again, harder and from another seed but with the same potentials. They gave no path that was over 0.02 eV (1%) lower. The guest may push out a host atom that stays near, but the crystal has no other defect. In a real film, grain boundaries are often much faster than the lattice.", "definitions": "A migration barrier is the highest saddle of the lowest path found on which the guest can travel without end in those directions, over its lowest form. Directions are on the conventional cell's three axes. The diffusivity is a lone interstitial's, from harmonic transition-state theory for each hop found, summed over the crystal's network of them. It counts only the guest's own vibrations, and leaves out the host's, tunnelling, recrossing, expansion, melting and changes of phase. The theory fails where a barrier is under a few kT, and an error of 0.1 eV is 0.75 decades at 400 °C. The activation energy and D₀ are those of the tangent to ln D against 1/kT. The permeability is the interstitials' steady flux times a film's thickness, with 1 bar of each named gas on one side and no guest on the other. It assumes a dilute solution, surfaces in equilibrium with the gases, and that no compound of the guest forms, so under a reactive gas it's only a coefficient, to be scaled down to the guest's real activity. A relaxation volume is the defect's swelling of the crystal at a fixed shape: the rise in the cell's pressure times its volume, over the bulk modulus for an even scaling of the perfect crystal. A free crystal's can differ much where the crystal is anisotropic or its atoms shift under pressure, and a small one even in sign. The strain energy is roughly what the even swelling would release, and hasn't been taken off.", "known_errors": "The main method was set against measurements of B, C, N or O in compounds: 1 of its activation energies was off by 8% (0.17 eV too high). That had too few cases for a verdict. Any other quantity here is unchecked. In tests, a still finer mesh moved barriers by up to 0.04 eV (3%) in eight cases, harder datasets at 600 eV by up to 0.01 eV (1%) in six, and a self-consistent density by as much in five. The fine mesh's own correction can be 0.2 eV (about 10%), so the path that the coarse one chose may not be quite the lowest. The cell's size wasn't tested. Relaxation volumes come from the coarse mesh, and were up to 12% off for five interstitials, and probably about 20% for copper's vacancy, though one doubtful test gave 50%. A hop that seemed to lie well under the highest had only one single point, which can miss its top.", "host": {"name": "Al₃Sc", "structure": "Cu₃Au type", "space_group": "Pm-3m (221)", "r²SCAN lattice constants, Å": [4.087, 4.087, 4.087], "r²SCAN bulk modulus, under a uniform stretch with no relaxation, GPa": 92, "supercell": "108 sites, about 12 Å or more from their images", "formation energy, eV per atom": {"r²SCAN": -0.49, "r²SCAN+rVV10": -0.49, "PBEsol": -0.47, "RPBE": -0.44}, "r²SCAN mean Bader charges, e": {"Al": -0.42, "Sc": 1.25}}, "traps": "In r²SCAN, the Al vacancy binds this guest by 0.78 eV. Such traps lower the effective diffusivity, but not the steady permeation by interstitials.", "values": {"migration barrier in all three dimensions, eV": {"static": {"r²SCAN": 1.7, "r²SCAN+rVV10": 1.7, "PBEsol": 1.63, "RPBE": 1.55}, "with zero-point energies": {"r²SCAN": 1.66, "r²SCAN+rVV10": 1.66, "PBEsol": 1.58, "RPBE": 1.51}}, "agreement": "r²SCAN, r²SCAN+rVV10, PBEsol and RPBE put the lowest static barrier from 1.55 to 1.70 eV, a spread of 9% of r²SCAN's value.", "diffusivity": {"log₁₀ D, with D in m²/s": {"100 °C": {"r²SCAN": -28.5, "r²SCAN+rVV10": -28.5, "PBEsol": -27.5, "RPBE": -26.5}, "400 °C": {"r²SCAN": -18.3, "r²SCAN+rVV10": -18.3, "PBEsol": -17.7, "RPBE": -17.2}, "800 °C": {"r²SCAN": -13.6, "r²SCAN+rVV10": -13.6, "PBEsol": -13.2, "RPBE": -12.9}}, "activation energy at 400 °C, eV": {"r²SCAN": 1.69, "r²SCAN+rVV10": 1.69, "PBEsol": 1.62, "RPBE": 1.55}, "log₁₀ D₀ at 400 °C, with D₀ in m²/s": {"r²SCAN": -5.6, "r²SCAN+rVV10": -5.6, "PBEsol": -5.6, "RPBE": -5.6}}, "log₁₀ of the permeability, in atoms m⁻¹ s⁻¹": {"under B₂H₆ and H₂": {"100 °C": {"r²SCAN": -14.9, "r²SCAN+rVV10": -14.0, "PBEsol": -13.2, "RPBE": -11.6}, "400 °C": {"r²SCAN": 4.3, "r²SCAN+rVV10": 4.8, "PBEsol": 5.1, "RPBE": 6.0}, "800 °C": {"r²SCAN": 13.2, "r²SCAN+rVV10": 13.6, "PBEsol": 13.8, "RPBE": 14.3}}}}, "the lowest form, in r²SCAN": {"form": "The guest lies 2.04 Å from the nearest site, which is one of Al.", "guest's nearest atoms' distances, Å": {"Al": [2.07, 2.07, 2.07, 2.07], "Sc": [2.22, 2.22]}, "guest's Bader charge, e": -3.35, "guest's Bader volume, Å³": 20.7, "quanta of the guest's vibrations, meV": [77, 81, 81], "relaxation volume, Å³": 12.8, "strain energy of the fixed cell, eV": 0.03, "atoms around the guest (x y z from it, Å)": "Al -2.07 0.00 0.00; Al 2.07 0.00 0.00; Al 0.00 2.07 0.00; Al 0.00 -2.07 0.00; Sc 0.00 0.00 -2.22; Sc 0.00 0.00 2.22; Al -2.06 2.06 -2.09; Al 2.06 2.06 -2.09"}, "the highest saddle for travel in all three dimensions, in r²SCAN": {"on a hop in which": "the guest moves 2.33 Å", "form": "The guest lies 1.5 Å from the nearest site, which is one of Al.", "guest's nearest atoms' distances, Å": {"Al": [1.96, 1.96, 2.53, 2.53], "Sc": [2.31, 2.31]}, "guest's Bader charge, e": -2.86, "guest's Bader volume, Å³": 19.9, "quanta of the guest's vibrations across the path, meV": [52, 105], "relaxation volume, Å³": 15.1, "strain energy of the fixed cell, eV": 0.04, "atoms around the guest (x y z from it, Å)": "Al -1.62 -1.09 0.00; Al 1.09 1.62 0.00; Sc 0.74 -0.74 -2.06; Sc 0.74 -0.74 2.06; Al -1.23 1.23 -1.83; Al -1.23 1.23 1.83; Al 2.77 -0.71 0.00; Al 0.71 -2.77 0.00"}, "path": {"about": "These hops can be repeated without end, with any steps between forms that differ by under 0.35 Å, which are taken to have no barrier and aren't listed. Energies here are r²SCAN's with the quicker settings, which can be 0.1 eV or more off, over form A, which is the lowest. A form with no energy wasn't fully relaxed in DFT, and its shape may be a learned potential's.", "forms": {"A": {"energy, eV": 0.0, "form": "The guest lies 2.04 Å from the nearest site, which is one of Al.", "guest's nearest atoms' distances, Å": {"Al": [2.07, 2.07, 2.07, 2.07], "Sc": [2.22, 2.22]}}, "B": {"energy, eV": null, "form": "The guest lies 1.13 Å from the nearest site, which is one of Al. Site with no atom of its own within 0.7 Å: Al (1.1 Å from the guest). An atom of Al (2.0 Å from the guest) lies off the sites, or shares one.", "guest's nearest atoms' distances, Å": {"Al": [2.04, 2.25, 2.25, 2.25, 2.25]}}}, "hops": [{"from": "A", "to": "B", "in which": "the guest moves 2.33 Å", "top, eV": 1.74}, {"from": "B", "to": "A", "in which": "the guest moves 2.33 Å", "top, eV": 1.74}]}, "run_times": ["a perfect crystal, relaxed in r²SCAN in VASP, 5 runs (1 to 12 atoms): 45 to 417 s each on 32 vCPUs (AMD EPYC, Intel Xeon).", "a perfect crystal, relaxed in PBEsol in VASP, 4 runs (1 to 12 atoms): 27 to 209 s each on 32 vCPUs (AMD EPYC, Intel Xeon).", "a perfect crystal, relaxed in RPBE in VASP, 4 runs (1 to 12 atoms): 27 to 324 s each on 32 vCPUs (AMD EPYC).", "a perfect crystal, relaxed in r²SCAN+rVV10 in VASP, 4 runs (1 to 12 atoms): 52 to 400 s each on 32 vCPUs (AMD EPYC, Intel Xeon).", "a reference gas, relaxed in r²SCAN in VASP, with its vibrations, 2 runs (2 to 8 atoms): 197 to 926 s each on 16 vCPUs (AMD EPYC).", "a reference gas, relaxed in PBEsol in VASP, with its vibrations, 2 runs (2 to 8 atoms): 195 to 347 s each on 16 vCPUs (AMD EPYC).", "a reference gas, relaxed in RPBE in VASP, with its vibrations, 2 runs (2 to 8 atoms): 90 to 338 s each on 16 vCPUs (AMD EPYC).", "a reference gas, relaxed in r²SCAN+rVV10 in VASP, with its vibrations, 2 runs (2 to 8 atoms): 550 to 2,376 s each on 16 vCPUs (AMD EPYC).", "single points in r²SCAN and r²SCAN+rVV10 in VASP, with Bader charges by critic2, and r²SCAN's levels on the fine mesh, 3 runs (108 to 109 atoms): 1,642 to 2,889 s each on 32 vCPUs (AMD EPYC).", "a PBEsol single point in VASP, on the coarse mesh, 3 runs (108 to 109 atoms): 322 to 498 s each on 16 vCPUs (AMD EPYC, Intel Xeon).", "a RPBE single point in VASP, on the coarse mesh, 3 runs (108 to 109 atoms): 397 to 678 s each on 16 vCPUs (AMD EPYC, Intel Xeon).", "a search for forms and paths with the learned potential PET-OMat-S 1.0, which only proposes structures (109 atoms): 350 s on 8 vCPUs (AMD EPYC).", "a search for forms and paths with the learned potential PET-MAD-S 1.6, which only proposes structures (109 atoms): 693 s on 8 vCPUs (Intel Xeon).", "the choice of the next runs, with any further paths from the learned potential PET-OMat-S 1.0, 4 runs: 2 to 3 s each on 4 vCPUs (AMD EPYC, Intel Xeon).", "a r²SCAN single point in VASP, to screen a proposed structure, 8 runs (109 atoms): 514 to 1,229 s each on 16 vCPUs (AMD EPYC, Intel Xeon).", "a r²SCAN relaxation in VASP, with the guest's force constants (109 atoms): 1,335 s on 32 vCPUs (AMD EPYC).", "a r²SCAN search for a saddle in VASP, with the guest's force constants and a descent to its ends (109 atoms): 4,693 s on 32 vCPUs (AMD EPYC).", "PBEsol single points in VASP, with and without spin, 2 runs (109 atoms): 1,190 to 1,435 s each on 16 vCPUs (AMD EPYC, Intel Xeon)."]}